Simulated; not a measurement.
{"formula": "Sc4Ir5Ga", "space_group": "P4/mmm", "property": "Mössbauer parameters", "of": {"nucleus": "193Ir"}, "method": {"name": "r²SCAN", "program": "dft", "known_error": "These runs use's own PAW data, which differ from the ground state's."}, "notes": ["Spin–orbit coupling is left out, which can move the gradients at and beside Ir. In our tests it moved some heavy elements' by next to nothing, and Bi's in Bi₂Se₃ by over half."], "caution": "Some of these results are doubtful; see the notes after them.", "values": {"sites": {"Ir1": {"isomer_shift_mm_per_s": 1.12, "quadrupole_splitting_mm_per_s": 0.06, "Vzz_1e21_V_per_m2": 0.4, "asymmetry": 0, "Vzz_axis": "along c"}, "Ir2": {"isomer_shift_mm_per_s": 1.11, "quadrupole_splitting_mm_per_s": 0.1, "Vzz_1e21_V_per_m2": 0.64, "asymmetry": 0, "Vzz_axis": "along c"}, "Ir3": {"isomer_shift_mm_per_s": -0.24, "quadrupole_splitting_mm_per_s": -2.7, "Vzz_1e21_V_per_m2": -17.5, "asymmetry": 0, "Vzz_axis": "along c (towards a neighbouring Ir)"}}, "mean_isomer_shift_mm_per_s": 0.57}, "structure": {"cell": {"a": 3.189, "c": 15.727}, "sites": [["Sc", "2g", 0, 0, 0.1025], ["Sc", "2g", 0, 0, 0.3074], ["Ir", "1c", 0.5, 0.5, 0], ["Ir", "2h", 0.5, 0.5, 0.2047], ["Ir", "2h", 0.5, 0.5, 0.4093], ["Ga", "1b", 0, 0, 0.5]], "relaxed_in": "r²SCAN", "starting_structure": "a calculated one from the Alexandria database"}, "ground_state": {"method": "r²SCAN", "program": "dft", "energy_above_hull_meV_per_atom": 28, "magnetic_order": "none"}, "notes_on_the_results": {"notes": ["The parameters are for atoms at rest. Velocities are for the γ ray of 73 keV. The splitting has the sign of eQVzz, for the ground level's tabulated quadrupole moment Q of +751 mb (Stone, IAEA, INDC(NDS)-0833, 2021). A site's number counts its element's sites in the structure's order.", "At Ir2, a coarser mesh of k-points changes the quadrupole splitting by 0.02 mm/s.", "By Löwdin's projections in the DFT code, Ir1's d orbitals hold 8.11 electrons, and dxy + dx²−y² − (dxz + dyz)/2 − dz² is +0.01, with z along the axis of Vzz; Ir2's d orbitals hold 8.10 electrons, and dxy + dx²−y² − (dxz + dyz)/2 − dz² is +0.02, with z along the axis of Vzz; Ir3's d orbitals hold 8.13 electrons, and dxy + dx²−y² − (dxz + dyz)/2 − dz² is −0.05, with z along the axis of Vzz. These counts move charge from anions to cations, so they compare only between sites with like neighbours, and to about 0.03 electron. A positive imbalance makes Vzz more positive, but uneven p orbitals, which aren't counted, often outweigh it.", "The isomer shift is against Ir metal, from the density at the nucleus by a straight line that is fitted to the measured shifts of 7 sites. So few sites make the known error itself unsure, and five of them are complex ions, which we calculated in salts of our own choice."]}, "run_times": {"this_property": ["r²SCAN single point with electric field gradients (10 atoms, 2,592 k-points): 3.7 min on 4 vCPUs (Intel Xeon).", "r²SCAN single point with electric field gradients on a coarser k-mesh as a check (10 atoms, 1,176 k-points): 61 s on 4 vCPUs (Intel Xeon).", "r²SCAN single point (10 atoms, 576 k-points): 29 s on 4 vCPUs (AMD EPYC).", "Together these used 21 vCPU-minutes."]}}